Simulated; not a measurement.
{"formula": "Ca3Pd5Zn6", "space_group": "Pmmn", "property": "Bader charges", "method": {"name": "r²SCAN, with Bader's analysis of the density", "program": "our DFT code", "known_error": "In our tests on over 100 crystals, our DFT code's and VASP's mean charges of an element differed by 0.01 e in the median, and by about 0.3 e at most, in perchlorates, where our DFT code's match a calculation with all the electrons."}, "notes": ["Sites are numbered by element in the order of the structure's list, and are given only where an element's atoms differ by 0.05 e or more.", "A Bader charge is not an oxidation state: in a salt it's usually smaller, and in an alloy it also counts how the atoms share the space.", "Our own script averages the atoms' charges, and gives any maximum of the density on a bond between two like atoms of a non-metal or metalloid to those atoms.", "Electrons between the atoms, as in an electride, count as an atom's unless the density has a maximum there."], "values": {"mean_charges_e": {"Ca": 1.4, "Pd": -0.94, "Zn": 0.08}, "charges_of_unlike_sites_e": {"Pd1": -0.77, "Pd2": -0.86, "Pd3": -1.1, "Zn1": 0.14, "Zn2": 0.13, "Zn3": 0.09, "Zn4": 0.01}, "mean_basin_volumes_Å3": {"Ca": 13.4, "Pd": 23.1, "Zn": 16.1}}, "structure": {"origin_choice": 2, "cell": {"a": 4.25, "b": 12.66, "c": 9.374}, "sites": [["Ca", "2a", 0.25, 0.25, 0.2402], ["Ca", "4e", 0.25, 0.5591, 0.2518], ["Pd", "2a", 0.25, 0.25, 0.707], ["Pd", "4e", 0.25, 0.1347, 0.9612], ["Pd", "4e", 0.25, 0.5858, 0.6322], ["Zn", "2b", 0.25, 0.75, 0.0573], ["Zn", "2b", 0.25, 0.75, 0.4707], ["Zn", "4e", 0.25, 0.1031, 0.5169], ["Zn", "4e", 0.25, 0.5684, 0.9105]], "relaxed_in": "r²SCAN", "starting_structure": "a calculated one from the Alexandria database"}, "ground_state": {"method": "r²SCAN", "program": "our DFT code", "energy_above_hull_meV_per_atom": 37, "magnetic_order": "none"}, "run_times": {"this_property": ["Our DFT code, r²SCAN single point with Bader charges (28 atoms, 192 k-points): 74 s on 16 vCPUs (Intel Xeon)."]}}